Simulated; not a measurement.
{"formula": "C34H28CaN2O8P2", "space_group": "C2", "property": "relaxed structure and formation energy", "method": {"name": "r²SCAN+rVV10", "program": "dft", "known_error": "On molecular and organic crystals with hydrogen in our tests, none with a Hubbard U, it put 14 formation energies 0.1 eV per atom below their measured enthalpies, and made volumes 5% too small, on average. Its competing phases and elements may have used one too. Put on one zero, their energies agreed within 0.13 meV per atom in nine of ten, but about one magnetic run in fifty ended in another state."}, "notes": ["The hull is built from a list of measured and predicted phases of these elements, in the same method. Most of those were relaxed by a learned potential and then loosely by DFT, which in a few left the potential's cell as it was.", "The formation energy leaves out zero-point energy, which matters with so much hydrogen.", "An organic compound can lie far above the hull and still keep, since its bonds change only over high barriers.", "The groups are judged by their atoms' distances, and leave out bonds to metals.", "A label such as C1 counts that element's sites, in the structure's order.", "The formation energy is relative to fcc Ca, graphite, black P (measured enthalpies usually start from red P or else from white P, which lies higher), O₂ molecules, N₂ molecules and H₂ molecules.", "Our list of phases has no other structure of this formula, so none was compared.", "The gap in r²SCAN+rVV10 is typically 20 to 30% too narrow, by our tests."], "structure": {"cell": {"a": 23.78, "b": 5.708, "c": 12.047, "beta": 112.24}, "sites": [["Ca", "2a", 0, -0.0016, 0], ["C", "4c", 0.0003, 0.9482, 0.5612], ["C", "4c", 0.0218, 0.1382, 0.2828], ["C", "4c", 0.0225, 0.1404, 0.398], ["C", "4c", 0.0237, 0.7619, 0.6401], ["C", "4c", 0.0241, 0.7771, 0.7553], ["C", "4c", 0.144, 0.7388, 0.432], ["C", "4c", 0.1472, 0.2588, 0.9186], ["C", "4c", 0.1453, 0.7392, 0.3176], ["C", "4c", 0.1507, 0.2442, 0.8061], ["C", "4c", 0.1705, 0.4561, 0.9887], ["C", "4c", 0.1695, 0.9246, 0.5091], ["C", "4c", 0.1717, 0.9231, 0.279], ["C", "4c", 0.178, 0.4224, 0.7652], ["C", "4c", 0.1966, 0.1092, 0.4725], ["C", "4c", 0.1973, 0.1069, 0.3576], ["C", "4c", 0.1975, 0.636, 0.9491], ["C", "4c", 0.2016, 0.6174, 0.8373], ["P", "4c", 0.1023, 0.5119, 0.1072], ["O", "4c", 0.068, 0.2887, 0.0776], ["O", "4c", 0.0753, 0.728, 0.0386], ["O", "4c", 0.1198, 0.5461, 0.2483], ["O", "4c", 0.1689, 0.4745, 0.1026], ["N", "4c", 0.0015, 0.961, 0.7936], ["H", "4c", 0.0424, 0.2871, 0.457], ["H", "4c", 0.0413, 0.2811, 0.25], ["H", "4c", 0.0433, 0.6101, 0.6143], ["H", "4c", 0.0437, 0.6392, 0.8206], ["H", "4c", 0.127, 0.1195, 0.9523], ["H", "4c", 0.1233, 0.5915, 0.4589], ["H", "4c", 0.1325, 0.0905, 0.7512], ["H", "4c", 0.1685, 0.9235, 0.5984], ["H", "4c", 0.1719, 0.9242, 0.1893], ["H", "4c", 0.1817, 0.4082, 0.6784], ["H", "4c", 0.2155, 0.7865, 1.0064], ["H", "4c", 0.2176, 0.2529, 0.5326], ["H", "4c", 0.2178, 0.2514, 0.3282], ["H", "4c", 0.2239, 0.7557, 0.8074]], "relaxed_in": "r²SCAN+rVV10", "before_relaxation": {"source": "a measured one from the Crystallography Open Database", "space_group": "C2", "cell": {"a": 24.606, "b": 5.763, "c": 12.118, "beta": 111.98}, "sites": [["Ca", "2a", 0, 0, 0], ["C", "4c", 0, 0.9614, 0.5612], ["C", "4c", 0.0236, 0.1416, 0.2851], ["C", "4c", 0.024, 0.1445, 0.3993], ["C", "4c", 0.0243, 0.7824, 0.6403], ["C", "4c", 0.0241, 0.7951, 0.7542], ["C", "4c", 0.1426, 0.7134, 0.4257], ["C", "4c", 0.1444, 0.2795, 0.9081], ["C", "4c", 0.1436, 0.7222, 0.3125], ["C", "4c", 0.1513, 0.268, 0.8], ["C", "4c", 0.167, 0.4675, 0.9813], ["C", "4c", 0.1683, 0.8918, 0.5052], ["C", "4c", 0.1693, 0.9066, 0.2769], ["C", "4c", 0.1807, 0.4432, 0.7657], ["C", "4c", 0.1945, 0.0757, 0.4717], ["C", "4c", 0.1948, 0.0823, 0.3582], ["C", "4c", 0.1964, 0.6422, 0.9482], ["C", "4c", 0.2033, 0.6265, 0.8405], ["P", "4c", 0.0994, 0.5099, 0.1001], ["O", "4c", 0.0672, 0.2887, 0.069], ["O", "4c", 0.0718, 0.7239, 0.0375], ["O", "4c", 0.1181, 0.5341, 0.2405], ["O", "4c", 0.1631, 0.4823, 0.0928], ["N", "4c", 0.0006, 0.9719, 0.7921], ["H", "4c", 0.0404, 0.2693, 0.4494], ["H", "4c", 0.041, 0.2643, 0.261], ["H", "4c", 0.0407, 0.6548, 0.6172], ["H", "4c", 0.0412, 0.6747, 0.8069], ["H", "4c", 0.1249, 0.1622, 0.931], ["H", "4c", 0.1249, 0.5894, 0.4485], ["H", "4c", 0.1362, 0.1422, 0.7498], ["H", "4c", 0.1679, 0.8871, 0.5816], ["H", "4c", 0.1695, 0.9125, 0.2003], ["H", "4c", 0.1848, 0.4355, 0.6926], ["H", "4c", 0.2112, 0.7689, 0.9979], ["H", "4c", 0.2119, 0.1945, 0.5253], ["H", "4c", 0.2124, 0.2068, 0.3356], ["H", "4c", 0.2236, 0.7421, 0.8185]]}}, "values": {"formation_energy_eV_per_atom": -0.355, "energy_above_hull_meV_per_atom": 202, "cohesive_energy_eV_per_atom": 5.28, "band_gap_eV": 2.85, "gap_is_direct": false, "least_direct_gap_eV": 3.0, "density_g_per_cm3": 1.52, "volume_Å3_per_atom": 10.09, "magnetic_order": "none", "covalent_groups_of_non_metals_per_formula_unit": {"C10H8N2": 1, "C12H10O4P": 2}, "dimensions_of_bonding": 2, "is_polar": true, "nearest_neighbours_Å": {"C–H": 1.08, "C–N": 1.34, "C–C": 1.38, "C–O": 1.38, "P–O": 1.48, "Ca–O": 2.26}, "neighbours": {"Ca": "4 O (2 at 2.26 and 2 at 2.27 Å) and 2 N at 2.51 Å [CaO₄N₂ octahedron, angles 81 to 101°]", "C1": "3 C (2 at 1.39 and 1 at 1.47 Å)", "C2 and C5": "1 H at 1.08 to 1.09 Å, 1 N at 1.34 Å and 1 C at 1.38 to 1.39 Å (N–C–C 123°)", "C3, C4, C6, C7, C9, C11, C12, C13, C14, C15, C16 and C17": "1 H at 1.08 to 1.09 Å and 2 C at 1.38 to 1.39 Å (C–C–C 119 to 121°)", "C8 and C10": "1 O at 1.38 to 1.39 Å and 2 C at 1.39 Å", "P": "4 O at 1.48 to 1.62 Å", "O1 and O2": "1 P at 1.48 to 1.49 Å and 1 Ca at 2.26 to 2.27 Å", "O3 and O4": "1 C at 1.38 to 1.39 Å and 1 P at 1.60 to 1.62 Å (C–O–P 116 to 128°)", "N": "2 C at 1.34 Å (118° apart) and 1 Ca at 2.51 Å", "H1, H2, H3, H4, H5, H6, H7, H8, H9, H10, H11, H12, H13 and H14": "1 C at 1.08 to 1.09 Å"}, "lowest_mixture_of_other_formulas": [{"formula": "C", "share_of_atoms": 0.393}, {"formula": "CH4", "space_group": "I-43m", "share_of_atoms": 0.3, "formation_energy_eV_per_atom": -0.258, "structure_is_from": "the Materials Project"}, {"formula": "(NH4)2HPO4", "space_group": "P2_1/c", "share_of_atoms": 0.213, "formation_energy_eV_per_atom": -1.097, "structure_is_from": "the Materials Project"}, {"formula": "CaHPO4", "space_group": "P1", "share_of_atoms": 0.093, "formation_energy_eV_per_atom": -2.638, "structure_is_from": "the Materials Project"}], "energy_above_that_mixture_meV_per_atom": 202}, "measured": ["Measured at 298 K: a = 24.606 Å, b = 5.763 Å, c = 12.118 Å and β = 111.98° (Dey et al., Dalton transactions, 2013; COD 7020828). The relaxed volume is 5.0% smaller. In the measured cell, the relaxed fractional coordinates put every atom but H within 0.20 Å of its measured place, and every H within 0.37 Å. A measured place of H is often rough, above all where it was found with X-rays, which hardly see H and put it too near the atom that it is bonded to."], "notes_on_the_results": {"notes": ["DFT reaches this structure both by itself and after a learned potential has taken the relaxation's first steps. No distortion of lower symmetry was looked for, except any that an order of spins or orbitals brings, so the crystal may be unstable against one.", "Its volume ends 5% smaller than in the measured structure from which it began. The calculation leaves out thermal and zero-point expansion.", "Through its 4 O and 2 N, Ca shares corners with 4 P. Through its 4 O, P shares corners with 2 Ca. That count leaves out C.", "The strongest bonds, judged by their lengths, form layers, and the shortest contact between those is H–H at 2.51 Å. Between atoms other than H it is C–C at 3.46 Å.", "No moments survive from a start with parallel spins.", "The band gap is indirect, from the zone-boundary point k = (1, 0, 0) to the zone-boundary point k = (0.5, 0.5, −0.5). The least direct gap lies at a point near k = (0.5, 0.4, −0.5). Here k is in the reciprocal axes of the conventional cell."]}, "run_times": {"relaxation_and_ground_state": ["The learned potential PET-MAD, first guess at the structure, which DFT may not use (75 atoms): 32 s on 4 vCPUs (Intel Xeon).", "r²SCAN+rVV10 single point, 2 runs (75 atoms, 15 k-points, spin-polarised): 33 to 41 s each on 16 vCPUs (AMD EPYC).", "r²SCAN+rVV10 relaxation, 3 runs (75 atoms): from 48 s (60 k-points, 2 steps) to 65 s (10 k-points, 12 steps) on 16 vCPUs (AMD EPYC), summing to 2.8 min.", "r²SCAN+rVV10 single point with band energies, 2 runs (75 atoms, 15 k-points): 42 s (bands at 36 k-points) and 45 s (bands at 45 k-points) on 16 vCPUs (AMD EPYC).", "Together these used 90 vCPU-minutes."]}}